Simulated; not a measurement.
{"formula": "Hf2Zr2O", "space_group": "P4/mmm", "property": "plasma frequency and Fermi velocity", "method": {"name": "r²SCAN", "program": "The DFT code and BoltzTraP2 26.3.1", "known_error": "In our tests on 28 metals, its plasma frequencies missed the measured ones by 13% in the median and were mostly too high, most of all in the magnets Fe and FeSn, at 1.7 and 2.6 times the measured."}, "notes": ["BoltzTraP2 interpolated the bands from 210 irreducible k-points. The sums over the Fermi surface are at 300 K, without spin–orbit coupling. The plasma frequency is Drude's, unscreened. All electrons are taken to have one mean free path λ, which isn't calculated. Correlations that make electrons heavier are left out."], "values": {"plasma_frequency_eV": 4.59, "rms_fermi_velocity_1e5_m_per_s": 4.75, "resistivity_times_mean_free_path_1e-16_ohm_m2": 11.4, "lowest_plasma_frequency_eV": 4.51, "highest_plasma_frequency_eV": 4.62, "resistivity_times_mean_free_path_along_best_axis_1e-16_ohm_m2": 11.3, "resistivity_times_mean_free_path_along_worst_axis_1e-16_ohm_m2": 11.6}, "structure": {"cell": {"a": 4.562, "c": 4.44}, "sites": [["Hf", "1a", 0, 0, 0], ["Hf", "1c", 0.5, 0.5, 0], ["Zr", "2e", 0, 0.5, 0.5], ["O", "1b", 0, 0, 0.5]], "relaxed_in": "r²SCAN", "starting_structure": "a calculated one from the Alexandria database"}, "ground_state": {"method": "r²SCAN", "program": "dft", "energy_above_hull_meV_per_atom": 55, "magnetic_order": "none"}, "notes_on_the_results": {"notes": ["The plasma frequency is 4.62 eV in the ab plane and 4.51 along c, with a root mean square of 4.59. On their own k-mesh, these sums have 0.66 states per eV and atom at the Fermi level.", "The resistivity times λ is 11.3 × 10⁻¹⁶ Ω m² in the ab plane and 11.6 along c, with a harmonic mean of 11.4."]}, "run_times": {"this_property": ["r²SCAN single point with band energies, 3 runs (5 atoms, 432 k-points): from 11 s (bands at 90 k-points) to 18 s (bands at 320 k-points) on 4 vCPUs (AMD EPYC), summing to 44 s.", "BoltzTraP2, band interpolation and Boltzmann transport, 2 runs (5 atoms, 6 bands): 5 s (210 irreducible k-points) and 6 s (90 irreducible k-points) on 4 vCPUs (Intel Xeon).", "Together these used 3.7 vCPU-minutes."]}}